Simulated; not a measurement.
{"property": "formation energy and charge levels of a defect in a 2D semiconductor or insulator", "host": "monolayer MoTe₂ (2H)", "formula": "MoTe2", "defect": "an interstitial of Cr inside the layer", "symbol": "Cr_i", "series": ["Interstitials in monolayer MoTe₂, with what is put in changing", "Monolayers with Cr as an interstitial, with the host changing"], "method": "Plane-wave PAW DFT in our DFT code, on a free-standing monolayer that repeats only in its plane, with no symmetry and no vibrations. r²SCAN+rVV10 made 120 rough relaxations in a cell of 36 sites at one k-point, from different sites, remade bonds, random moves and net spins, and from the lowest neutral shapes among 120 relaxations in the learned potential PET-MAD and in another. r²SCAN+rVV10 relaxed the lowest few at each charge in the main cell of 108 sites at Γ, and HSE06, which has no dispersion here, relaxed the lowest few of those, and each charge's shape at the next. r²SCAN+rVV10 also tried HSE06's lowest. rev-vdW-DF2 relaxed only r²SCAN+rVV10's lowest, or failing that HSE06's. Each of these three functionals has its own lattice, which is held. Forces were brought under 0.025 eV/Å. The charges from −2 to +2 were tried. The screened hybrid is a single point on HSE06's structure. It is r²SCAN with a share of exact exchange that follows the sheet's calculated screening, from 5% at short range to 100% at long range. Spin–orbit coupling is only in the values that name it, which are single points with any moment along the normal. Each listed charge's lowest state in the main cell was tested by our DFT code's search for lower electronic states. A charged cell is corrected to a lone defect by our own form of the dielectric-slab correction (after Komsa and others, Phys. Rev. X 4, 031044), with r²SCAN+rVV10's static polarisabilities and the far atoms' potentials.", "lab_check_and_known_error": "This kind missed its lab check for levels, sites and ionisation energies, and passed it for the type of doping. The levels were measured by tunnelling in Mo and W dichalcogenides on substrates, while these sheets are free, and are themselves uncertain by 0.1 to 0.35 eV. With spin–orbit shifts added, HSE06's one-electron levels missed 21 measured depths by 0.30 eV on average (14% of the gap, against a mark of 10%), mostly by being shallower, and ordered 87% of clearly different pairs rightly. Its charge transition levels missed 12 by 0.29 eV (15%), the screened hybrid's by 0.27 (14%), and both ordered only 55% rightly. HSE06 had the measured type of doping in 24 of 26 cases, and the site, shape or spin in 10 of 14, some of them measured on thicker crystals, and two hosts' ionisation energies missed by 3% on average. Before doubtful measurements were set aside those were 25 of 29, 10 of 15 and, for three hosts, 6%. No formation energy was checked against a measurement. In r²SCAN+rVV10, and mostly in Mo and W dichalcogenides, a cell about twice as large moved formation energies and levels by 0.02 eV on average (under 1% of the mean energy or gap), though a shallow carrier's can move by 0.2. In that functional VASP repeated 49 formation energies to 0.02 eV on average (0.7% of their mean size), and 99 levels to under 0.01 eV (0.3% of the gap). In 59 cases from across this kind, a search with three times the starts found an HSE06 state that was over 0.1 eV lower (4% of a typical gap) at 10 of 195 charges, by up to 0.85 eV, though at none in a Mo or W dichalcogenide.", "definitions": "A defect counts as named while its guests stay near their sites and no other atom leaves its own by most of a bond. Other defects of the same atoms, such as swaps, weren't searched in full. Charge transition levels are thermodynamic, between the lowest shapes and spins found at each charge, and include the weakly screened energy of charging a sheet in vacuum. Of the band gaps, only the screened hybrid's and G₀W₀'s have that energy too, so a level just beyond another method's edge (a negative depth) can be inside a free sheet's gap. The screened hybrid's depths can be a few tenths of an eV too large, as its gap is mostly wider than G₀W₀'s and lacks spin–orbit coupling. A substrate or a dielectric would narrow the gap, and make donors and acceptors shallower. A carrier spreads over the cell if its mean weight on the outer half of the atoms is over 60% of that on all. A charge that is only such a carrier isn't counted, and a method that doesn't hold a charge has no value for its levels. A defect that is positive at mid-gap acts as a donor, and one that is negative as an acceptor, while a neutral one may still be a deep trap. There two charges are given where a level lies within 0.1 eV, and a neutral defect's spread carrier counts as given up. The screening length is 2π times the in-plane polarisability. One-electron levels are Kohn–Sham eigenvalues above that method's valence band, aligned by the far atoms with no charge correction. They're among the ten bands on either side of the last filled one, less those that spread over the cell. Without spin or spin–orbit coupling each holds two electrons. HSE06's solid reservoirs have r²SCAN+rVV10's cells, which are scaled to its own minimum unless they hold layers, chains or molecules. In a limit that is rich in one of the host's elements, the monolayer sets the other's, and no further compound is considered. A method in which the monolayer is unstable against its elements has no such limits. Heights count from the bent sheet, and nearest atoms are in Å from the defect's middle, with z along the normal. Moments are Hirshfeld's. A small v is a vacancy.", "notes": ["The functionals differ over magnetic metals, and HSE06 suits them least, so formation energies from metallic Cr are less sure, though the levels don't rest on that. In HSE06, r²SCAN+rVV10 and rev-vdW-DF2 that metal has 3.2, 2.4 and 0.7 μB, and a cohesion of 2.8, 3.7 and 4.3 eV an atom.", "Cr_i(+1) has opposed moments in HSE06, which favours them, so it may be a broken-symmetry stand-in for the true spin state. Its largest moment is 2.1 μB there, and 1.3 in r²SCAN+rVV10.", "Cr_i(0) ended with other moments in rev-vdW-DF2 than it started with.", "Cr_i(-1) has another spin within 0.05 eV in HSE06, so its spin is undecided.", "Cr_i(-2) is counted, in r²SCAN+rVV10 and the runs that start from it, with a net spin of 4 μB and another shape. There: One Cr lies in the sheet's middle plane, in a hollow, with 3 Mo at 2.45 (×2) and 2.47 Å and 6 Te at 2.68 (×5) and 2.69 Å.", "Cr_i(-2) has opposed moments in HSE06, which favours them, so it may be a broken-symmetry stand-in for the true spin state. Its largest moment is 3.0 μB there, and 2.1 in r²SCAN+rVV10."], "host_values": {"lattice_constants_Å": {"HSE06": [3.512], "r²SCAN+rVV10": [3.54], "rev-vdW-DF2": [3.538]}, "bonds_in_HSE06_Å": {"Mo–Te": [2.7]}, "band_gap_eV": {"HSE06": 1.57, "screened hybrid": 1.9, "r²SCAN+rVV10": 1.17, "rev-vdW-DF2": 1.11, "r²SCAN+rVV10 with spin–orbit coupling": 1.04, "G₀W₀ from r²SCAN, on HSE06's structure": 1.67}, "valence_band_from_the_vacuum_eV": {"HSE06": -5.22, "screened hybrid": -5.4, "r²SCAN+rVV10": -5.08, "rev-vdW-DF2": -5.08, "r²SCAN+rVV10 with spin–orbit coupling": -4.95}, "static_screening_length_in_r²SCAN+rVV10_Å": 67.6, "carriers_trapped_by_the_perfect_sheet": {"about": "In the same cells and methods, the sheet with no defect was searched for a pair of holes or of electrons that traps itself, from joined atoms and broken bonds, and in HSE06 for a single carrier, from a few distortions. A positive depth means that they are lower trapped than in the band, and a negative one that the state is metastable. No barrier to trapping was calculated, and none of this was checked against a measurement.", "states": [{"carriers": "an electron", "structure_in_HSE06": "No bond is made or broken. The largest moment is 0.78 μB, on Mo.", "transition": "(0/-1)", "below_the_conduction_band_eV": {"HSE06": -0.06, "screened hybrid": 0.02}}, {"carriers": "two electrons", "structure_in_HSE06": "No bond is made or broken. The largest moment is 0.80 μB, on Mo.", "transition": "(0/-2)", "below_the_conduction_band_eV": {"HSE06": -0.33, "screened hybrid": -0.24}}]}, "formation_energy_eV_per_formula_unit": {"HSE06": -1.0, "r²SCAN+rVV10": -0.66, "rev-vdW-DF2": -0.53}}, "formation_energy_when_neutral_eV": {"from bcc Cr": {"HSE06": 1.74, "r²SCAN+rVV10": 1.58, "rev-vdW-DF2": 1.58}}, "energy_released_as_the_free_neutral_atom_joins_the_sheet_eV": {"HSE06": 1.06, "r²SCAN+rVV10": 2.17, "rev-vdW-DF2": 2.76}, "charge_with_the_Fermi_level_at_mid_gap": {"HSE06": "0", "screened hybrid": "0", "r²SCAN+rVV10": "0", "rev-vdW-DF2": "0"}, "charges_stable_within_the_gap": {"HSE06": [1, 0, -1], "screened hybrid": [1, 0, -1]}, "charge_transition_levels": [{"transition": "(+2/+1)", "from_the_vacuum_eV": {"HSE06": -5.69, "screened hybrid": -5.44, "r²SCAN+rVV10": -5.43, "rev-vdW-DF2": -5.35, "r²SCAN+rVV10 with spin–orbit coupling": -5.4}, "above_the_valence_band_eV": {"HSE06": -0.48, "screened hybrid": -0.04, "r²SCAN+rVV10": -0.36, "rev-vdW-DF2": -0.27, "r²SCAN+rVV10 with spin–orbit coupling": -0.46}, "below_the_conduction_band_eV": {"HSE06": 2.05, "screened hybrid": 1.94, "r²SCAN+rVV10": 1.53, "rev-vdW-DF2": 1.38, "r²SCAN+rVV10 with spin–orbit coupling": 1.5}}, {"transition": "(+1/0)", "from_the_vacuum_eV": {"HSE06": -4.8, "screened hybrid": -4.72, "r²SCAN+rVV10": -4.74, "rev-vdW-DF2": -4.67, "r²SCAN+rVV10 with spin–orbit coupling": -4.72}, "above_the_valence_band_eV": {"HSE06": 0.42, "screened hybrid": 0.68, "r²SCAN+rVV10": 0.34, "rev-vdW-DF2": 0.41, "r²SCAN+rVV10 with spin–orbit coupling": 0.23}, "below_the_conduction_band_eV": {"HSE06": 1.15, "screened hybrid": 1.23, "r²SCAN+rVV10": 0.84, "rev-vdW-DF2": 0.7, "r²SCAN+rVV10 with spin–orbit coupling": 0.81}}, {"transition": "(0/-1)", "from_the_vacuum_eV": {"HSE06": -4.01, "screened hybrid": -3.98, "r²SCAN+rVV10": -4.04, "rev-vdW-DF2": -4.01, "r²SCAN+rVV10 with spin–orbit coupling": -4.02}, "above_the_valence_band_eV": {"HSE06": 1.21, "screened hybrid": 1.42, "r²SCAN+rVV10": 1.04, "rev-vdW-DF2": 1.07, "r²SCAN+rVV10 with spin–orbit coupling": 0.93}, "below_the_conduction_band_eV": {"HSE06": 0.36, "screened hybrid": 0.48, "r²SCAN+rVV10": 0.13, "rev-vdW-DF2": 0.04, "r²SCAN+rVV10 with spin–orbit coupling": 0.11}}, {"transition": "(-1/-2)", "from_the_vacuum_eV": {"HSE06": -3.43, "screened hybrid": -3.11, "r²SCAN+rVV10": -3.22, "r²SCAN+rVV10 with spin–orbit coupling": -3.2}, "above_the_valence_band_eV": {"HSE06": 1.78, "screened hybrid": 2.29, "r²SCAN+rVV10": 1.86, "r²SCAN+rVV10 with spin–orbit coupling": 1.74}, "below_the_conduction_band_eV": {"HSE06": -0.21, "screened hybrid": -0.39, "r²SCAN+rVV10": -0.68, "r²SCAN+rVV10 with spin–orbit coupling": -0.7}, "notes_on_the_results": {"caution": ["In HSE06 and the screened hybrid the perfect sheet's own level for trapped electrons is deeper than this one or within 0.2 eV of it, so in this step the defect holds them little better, if at all. At the charge -2, r²SCAN+rVV10 has another shape or spin than HSE06, and rev-vdW-DF2 starts from that."]}}], "agreement_of_the_methods": "HSE06, r²SCAN+rVV10 and rev-vdW-DF2 agree on the sign of the formation energy from the elements, and span 0.16 eV, or 9% of the largest. HSE06, screened hybrid, r²SCAN+rVV10 and rev-vdW-DF2 agree on its charge at mid-gap. From the vacuum, the 4 functionals' (+2/+1) levels span 0.34 eV, or 22% of HSE06's gap. From the vacuum, the 4 functionals' (+1/0) levels span 0.13 eV, or 8% of HSE06's gap. From the vacuum, the 4 functionals' (0/-1) levels span 0.06 eV, or 4% of HSE06's gap. From the vacuum, the 3 functionals' (-1/-2) levels span 0.32 eV, or 20% of HSE06's gap.", "states": [{"charge": 2, "method": "HSE06", "net_spin_μB": 0, "structure": "One Cr lies in the sheet's middle plane, in a hollow, with 3 Mo at 2.39 Å and 6 Te at 2.68 Å.", "Bader_charges_e": ["Cr +0.58"], "one_electron_levels_in_the_gap_eV": {"HSE06": ["0.78: empty, 54% on Mo, 28% on Te, 18% on Cr", "1.22 (×2): empty, 42% on Mo, 34% on Cr, 24% on Te"], "r²SCAN+rVV10 with spin–orbit coupling": ["0.43 (×2): empty", "0.51 (×4): empty"]}, "charge_correction_eV": 2.59, "nearest_atoms": ["Cr 0.00 0.00 0.00", "Mo 2.07 -1.19 0.00", "Mo 0.00 2.39 0.00", "Mo -2.07 -1.19 0.00", "Te -1.77 1.02 -1.73", "Te 1.77 1.02 1.73", "Te 0.00 -2.04 1.73", "Te -1.77 1.02 1.73", "Te 1.77 1.02 -1.73", "Te 0.00 -2.04 -1.73", "Mo 3.57 2.06 0.00", "Mo -3.57 2.06 0.00", "Mo 0.00 -4.12 0.00"]}, {"charge": 1, "method": "HSE06", "net_spin_μB": 1, "structure": "One Cr lies in the sheet's middle plane, in a hollow, with 3 Mo at 2.41 (×2) and 2.43 Å and 6 Te at 2.68 (×4) and 2.71 (×2) Å.", "largest_moments_μB": ["Cr 2.08", "Mo -0.45", "Mo -0.37", "Mo -0.37"], "Bader_charges_e": ["Cr +0.63"], "one_electron_levels_in_the_gap_eV": {"HSE06": ["0.91: up, empty, 60% on Mo, 31% on Te, 9% on Cr", "1.21: up, empty, 39% on Mo, 37% on Cr, 24% on Te", "1.45: down, empty, 60% on Mo, 31% on Te, 9% on Cr"], "r²SCAN+rVV10 with spin–orbit coupling": ["0.15: filled", "0.53: empty", "0.61: empty", "0.82: empty", "0.98 (×2): empty"]}, "charge_correction_eV": 0.66, "nearest_atoms": ["Cr 0.00 0.00 -0.01", "Mo 2.07 -1.23 -0.01", "Mo -2.07 -1.23 -0.01", "Mo 0.00 2.43 -0.01", "Te 1.77 1.04 -1.74", "Te -1.77 1.03 -1.74", "Te 1.77 1.03 1.72", "Te -1.77 1.03 1.72", "Te 0.00 -2.10 -1.73", "Te 0.00 -2.09 1.71", "Mo 3.58 2.06 -0.01", "Mo -3.58 2.06 -0.01", "Mo 0.00 -4.17 0.00"], "next_states_found": [{"higher_by_eV": {"HSE06": 0.34}, "net_spin_μB": 3, "structure": "One Mo lies in the sheet's middle plane, in a hollow, with 2 Mo at 2.59 Å, 6 Te at 2.68 (×2), 2.73 (×2) and 2.84 (×2) Å and 1 Cr at 2.79 Å. One Cr lies in the sheet's middle plane, in a hollow, with 6 Te at 2.63 (×2), 2.71 (×2) and 2.99 (×2) Å and 3 Mo at 2.67 (×2) and 2.79 Å. A site of Mo is empty, and around it Te–Te is 3.53, 3.57, 3.67, 3.75 (×2) and 3.84 (×4) Å, against 3.51 and 3.57 Å in the perfect sheet. Its moments are opposed (a broken-symmetry state), so this isn't a true gap between multiplets."}]}, {"charge": 0, "method": "HSE06", "net_spin_μB": 2, "structure": "One Cr lies in the sheet's middle plane, in a hollow, with 3 Mo at 2.43 Å and 6 Te at 2.69 Å.", "largest_moments_μB": ["Cr 2.60", "Mo -0.24", "Mo -0.24", "Mo -0.24"], "Bader_charges_e": ["Cr +0.60"], "one_electron_levels_in_the_gap_eV": {"HSE06": ["0.18 (×2): up, filled, 35% on Mo, 33% on Cr, 32% on Te", "1.12: up, empty, 59% on Mo, 30% on Te, 11% on Cr"], "r²SCAN+rVV10 with spin–orbit coupling": ["0.37: filled", "0.42: filled", "0.70: empty", "1.03: empty"]}, "nearest_atoms": ["Cr 0.00 0.00 0.02", "Mo 0.00 2.43 0.01", "Mo 2.10 -1.21 0.01", "Mo -2.10 -1.21 0.01", "Te 1.79 1.03 1.73", "Te 0.00 -2.07 1.73", "Te -1.79 1.04 1.73", "Te 1.79 1.03 -1.71", "Te -1.78 1.03 -1.71", "Te 0.00 -2.06 -1.71", "Mo -3.59 2.07 0.00", "Mo 3.59 2.07 0.01", "Mo 0.00 -4.15 0.01"], "next_states_found": [{"higher_by_eV": {"HSE06": 0.4}, "net_spin_μB": 4, "structure": "One Mo lies in the sheet's middle plane, in a hollow, with 2 Mo at 2.59 and 2.61 Å, 6 Te at 2.67 (×2), 2.74 (×2) and 2.85 (×2) Å and 1 Cr at 2.80 Å. One Cr lies in the sheet's middle plane, in a hollow, with 6 Te at 2.62 (×2), 2.72 (×2) and 2.98 (×2) Å and 3 Mo at 2.66 (×2) and 2.80 Å. A site of Mo is empty, and around it Te–Te is 3.51, 3.58, 3.65, 3.77 (×2) and 3.85 (×4) Å, against 3.51 and 3.57 Å in the perfect sheet. Its moments are opposed (a broken-symmetry state), so this isn't a true gap between multiplets."}, {"higher_by_eV": {"HSE06": 0.5}, "net_spin_μB": 0, "structure": "One Cr lies in the sheet's middle plane, in a hollow, with 3 Mo at 2.39 Å and 6 Te at 2.67 Å."}]}, {"charge": -1, "method": "HSE06", "net_spin_μB": 3, "structure": "One Cr lies in the sheet's middle plane, in a hollow, with 3 Mo at 2.43 Å and 6 Te at 2.69 Å.", "largest_moments_μB": ["Cr 2.59", "Mo 0.24", "Mo 0.23", "Mo 0.23", "Mo -0.08", "Mo -0.08", "Mo -0.08"], "Bader_charges_e": ["Cr +0.59"], "one_electron_levels_in_the_gap_eV": {"HSE06": ["0.36 (×2): up, filled, 36% on Mo, 34% on Cr, 30% on Te", "0.78: up, filled, 61% on Mo, 29% on Te, 10% on Cr"], "r²SCAN+rVV10 with spin–orbit coupling": ["0.54: filled", "0.58: filled", "0.64: filled"]}, "charge_correction_eV": 0.63, "nearest_atoms": ["Cr 0.00 0.00 -0.02", "Mo 2.10 -1.21 -0.01", "Mo 0.00 2.43 -0.01", "Mo -2.10 -1.21 -0.01", "Te 0.00 -2.07 -1.73", "Te -1.79 1.03 -1.73", "Te 1.79 1.03 -1.73", "Te 1.78 1.03 1.70", "Te -1.78 1.03 1.70", "Te 0.00 -2.06 1.70", "Mo 3.59 2.07 -0.01", "Mo -3.59 2.07 -0.01", "Mo 0.00 -4.15 -0.01"], "next_states_found": [{"higher_by_eV": {"HSE06": 0.0}, "net_spin_μB": 1, "structure": "One Mo lies in the sheet's middle plane, in a hollow, with 2 Mo at 2.58 Å, 6 Te at 2.68 (×2), 2.73 (×2) and 2.81 (×2) Å and 1 Cr at 2.69 Å. One Cr lies 1.36 Å sideways from a site of Mo, with 6 Te at 2.62 (×2), 2.71 (×2) and 3.12 (×2) Å and 3 Mo at 2.69 and 2.75 (×2) Å. From it, that site's other neighbours are 2 Te at 3.91 Å. Its moments are opposed (a broken-symmetry state), so this isn't a true gap between multiplets."}, {"higher_by_eV": {"HSE06": 0.21}, "net_spin_μB": 1, "structure": "One Cr lies in the sheet's middle plane, in a hollow, with 3 Mo at 2.44 (×2) and 2.45 Å and 6 Te at 2.69 (×5) and 2.70 Å. Of the host's atoms, these have drawn together: Mo–Mo from 3.51 to 3.15 Å. Its moments are opposed (a broken-symmetry state), so this isn't a true gap between multiplets."}]}, {"charge": -2, "method": "HSE06", "net_spin_μB": 2, "structure": "One Mo lies in the sheet's middle plane, in a hollow, with 2 Mo at 2.58 and 2.60 Å, 6 Te at 2.68 (×2), 2.73 (×2) and 2.81 (×2) Å and 1 Cr at 2.69 Å. One Cr lies 1.37 Å sideways from a site of Mo, with 6 Te at 2.61 (×2), 2.70 (×2) and 3.13 (×2) Å and 3 Mo at 2.69, 2.74 and 2.78 Å. From it, that site's other neighbours are 2 Te at 3.91 Å.", "largest_moments_μB": ["Cr 3.03", "Mo 0.62", "Mo -0.62", "Mo -0.52", "Mo 0.38", "Mo -0.38", "Mo -0.33"], "Bader_charges_e": ["Mo +0.54", "Cr +0.78"], "one_electron_levels_in_the_gap_eV": {"HSE06": ["0.09: up, filled, 46% on Mo, 41% on Te, 13% on Cr", "0.30: up, filled, 69% on Mo, 30% on Te", "0.72: up, filled, 67% on Mo, 26% on Te, 7% on Cr", "1.39: up, empty, 71% on Mo, 28% on Te", "0.09: down, filled, 65% on Mo, 31% on Te", "0.18: down, filled, 59% on Mo, 32% on Te, 9% on Cr", "0.35: down, filled, 60% on Mo, 33% on Te, 8% on Cr", "0.53: down, filled, 66% on Mo, 30% on Te", "1.44: down, empty, 74% on Mo, 24% on Te"], "r²SCAN+rVV10 with spin–orbit coupling": ["0.56: filled", "0.60 (×2): filled", "0.92: filled"]}, "charge_correction_eV": 2.57, "nearest_atoms": ["Mo 1.02 1.02 0.00", "Cr -0.52 -1.19 0.00", "Mo 3.36 -0.06 0.00", "Mo 1.17 3.61 0.00", "Te -2.40 -0.91 1.79", "Te -2.40 -0.91 -1.79", "Te -0.56 2.31 1.74", "Te -0.56 2.31 -1.74", "Te 1.47 -0.97 1.81", "Te 1.47 -0.98 -1.81", "Mo -2.55 -3.03 0.00", "Mo 1.54 -3.05 0.00", "Te 2.94 2.17 1.70", "Te 2.94 2.17 -1.70", "Te -0.51 -3.83 -1.69", "Te -0.51 -3.83 1.69", "Mo -2.34 3.38 0.00", "Mo -4.19 0.14 0.00"], "next_states_found": [{"higher_by_eV": {"HSE06": 0.05}, "net_spin_μB": 0, "structure": "One Mo lies in the sheet's middle plane, in a hollow, with 2 Mo at 2.60 Å, 6 Te at 2.68 (×2), 2.73 (×2) and 2.80 (×2) Å and 1 Cr at 2.69 Å. One Cr lies 1.37 Å sideways from a site of Mo, with 6 Te at 2.62 (×2), 2.70 (×2) and 3.11 (×2) Å and 3 Mo at 2.69 and 2.75 (×2) Å. From it, that site's other neighbours are 2 Te at 3.92 Å. Its moments are opposed (a broken-symmetry state), so this isn't a true gap between multiplets."}, {"higher_by_eV": {"HSE06": 0.23}, "net_spin_μB": 4, "structure": "One Cr lies in the sheet's middle plane, in a hollow, with 3 Mo at 2.45 (×2) and 2.47 Å and 6 Te at 2.68 (×5) and 2.69 Å."}]}], "lowest_neutral_shapes_of_the_search": [{"method": "r²SCAN+rVV10, roughly, in the small cell", "above_the_lowest_eV": 0.0, "net_spin_μB": 2, "structure": "One Cr lies in the sheet's middle plane, in a hollow, with 3 Mo at 2.43 Å and 6 Te at 2.68 Å."}, {"method": "r²SCAN+rVV10, roughly, in the small cell", "above_the_lowest_eV": 0.45, "net_spin_μB": 2, "structure": "One Mo lies in the sheet's middle plane, in a hollow, with 2 Mo at 2.62 Å, 6 Te at 2.68 (×2), 2.72 (×2) and 2.84 (×2) Å and 1 Cr at 2.84 Å. One Cr lies in the sheet's middle plane, in a hollow, with 6 Te at 2.61 (×2), 2.70 (×2) and 2.90 (×2) Å and 3 Mo at 2.62 (×2) and 2.84 Å. A site of Mo is empty, and around it Te–Te is 3.51, 3.60, 3.65, 3.71 (×2), 3.79 (×2) and 3.83 (×2) Å, against 3.54 and 3.59 Å in the perfect sheet. Of the host's atoms, these have drawn together: Mo–Mo from 3.54 to 3.18 Å."}, {"method": "r²SCAN+rVV10, roughly, in the small cell", "above_the_lowest_eV": 0.57, "net_spin_μB": 4, "structure": "One Mo lies in the sheet's middle plane, in a hollow, with 2 Mo at 2.63 Å, 6 Te at 2.68 (×2), 2.73 (×2) and 2.85 (×2) Å and 1 Cr at 2.86 Å. One Cr lies in the sheet's middle plane, in a hollow, with 6 Te at 2.61 (×2), 2.72 (×2) and 2.89 (×2) Å and 3 Mo at 2.62 (×2) and 2.86 Å. A site of Mo is empty, and around it Te–Te is 3.51, 3.58, 3.65, 3.75 (×2), 3.81 (×2) and 3.86 (×2) Å, against 3.54 and 3.59 Å in the perfect sheet."}, {"method": "r²SCAN+rVV10, roughly, in the small cell", "above_the_lowest_eV": 0.67, "net_spin_μB": 2, "structure": "One Mo lies in the sheet's middle plane, in a hollow, with 1 Cr at 2.51 Å, 2 Mo at 2.58 and 2.60 Å and 6 Te at 2.69 (×2), 2.74 (×2) and 2.83 (×2) Å. One Cr lies 1.02 Å sideways from a site of Mo, with 3 Mo at 2.51, 2.84 and 2.91 Å and 4 Te at 2.57 (×2) and 2.72 (×2) Å. From it, that site's other neighbours are 2 Te at 3.68 Å. Of the host's atoms, these have drawn together: Mo–Mo from 3.54 to 3.14 Å."}], "run_times": ["r²SCAN+rVV10 single point in our DFT code (36 atoms): 14 s on 4 vCPUs (AMD EPYC).", "r²SCAN+rVV10 rough relaxations of the search, up to eight in turn, in our DFT code, 22 runs (37 atoms): 62 to 3,610 s each on 4 vCPUs (AMD EPYC, Intel Xeon).", "relaxations with a learned potential, and not DFT (37 atoms): 9 s on one shared H100.", "relaxations with the learned potential PET-MAD, and not DFT (37 atoms): 61 s on 16 vCPUs (Intel Xeon).", "r²SCAN+rVV10 single point in our DFT code, 7 runs (108 to 109 atoms): 43 to 474 s each on 16 vCPUs (AMD EPYC, Intel Xeon).", "r²SCAN+rVV10 relaxation in our DFT code, 16 runs (109 atoms): 249 to 832 s each on 16 vCPUs (AMD EPYC, Intel Xeon, Intel Xeon 6975P-C, Intel Xeon Platinum 8488C).", "HSE06 single point in our DFT code (108 atoms): 14 s on one H100.", "HSE06 relaxation in our DFT code, 17 runs (109 atoms): 391 to 3,549 s each on 16 vCPUs (AMD EPYC, AMD EPYC 9755, Intel Xeon).", "HSE06 search for a lower electronic state in our DFT code, 6 runs (109 atoms): 1,452 to 6,067 s each on 32 vCPUs (AMD EPYC, AMD EPYC 9755, Intel Xeon).", "r²SCAN+rVV10 search for a lower electronic state in our DFT code, 6 runs (109 atoms): 478 to 1,454 s each on 16 vCPUs (AMD EPYC, Intel Xeon).", "screened hybrid single point in our DFT code (108 atoms): 31 s on one H200.", "screened hybrid single point with a search for a lower electronic state in our DFT code, 4 runs (109 atoms): 63 to 221 s each on one H100.", "rev-vdW-DF2 single point in our DFT code (108 atoms): 26 s on 16 vCPUs (AMD EPYC).", "rev-vdW-DF2 relaxation with a search for a lower electronic state in our DFT code, 5 runs (109 atoms): 142 to 706 s each on 16 vCPUs (AMD EPYC, Intel Xeon).", "r²SCAN+rVV10 spin–orbit single point in our DFT code (108 atoms): 15 s on one H200.", "r²SCAN+rVV10 spin–orbit single point with a search for a lower electronic state in our DFT code, 4 runs (109 atoms): 28 to 70 s each on one H100.", "screened hybrid single point with a search for a lower electronic state in our DFT code (109 atoms): 6,113 s on 32 vCPUs (Intel Xeon).", "r²SCAN+rVV10 spin–orbit single point with a search for a lower electronic state in our DFT code (109 atoms): 1,276 s on 32 vCPUs (Intel Xeon)."]}